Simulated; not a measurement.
{"formula": "Li2GdTmF8", "space_group": "I-4", "property": "effective masses", "method": {"name": "r²SCAN without spin–orbit coupling or phonons, as the bare bands' conductivity masses, averaged over each edge's carriers at 300 K", "program": "Our DFT code and BoltzTraP2 26.3.1"}, "notes": ["A carrier's mass is the harmonic mean over directions.", "The distance to the next band is the least at one k-point, among the states within 0.1 eV of the edge.", "A density-of-states mass is that of one band with both spins which would hold as many carriers.", "Spin–orbit coupling on its heavy atoms can change the masses markedly.", "Real 4f levels, which are left out, can lie within the gap, and then take the place of a band edge.", "The moments are held in their order, which a real crystal may have lost at 300 K. Another order, even of nearly the same energy, can halve or double a heavy mass.", "Values are capped at 50 mₑ. A heavier mass is only rough, and the interpolation's noise can make it far too light.", "Coordinates of k are in the reciprocal axes of the conventional cell.", "The remaining notes are on the crystal's structure and ground state.", "Tm is calculated as trivalent, with its 4f electrons held in the core, so their moment and levels are left out. Its PAW file is pslibrary's, regenerated with an added f projector that was set by agreement with VASP.", "Tm's empty 4f level may really lie below the conduction band, and narrow the gap.", "The gap in r²SCAN is usually too narrow, unless a real 4f level lies inside it.", "r²SCAN can choose the wrong magnetic order, or give one to a crystal that really has none."], "caution": "Some of these results are doubtful; see the notes after them.", "values": {"electron_mass_mₑ": "over 50", "electron_masses_by_direction_mₑ": {"in the ab plane": "over 50", "along c": "over 50"}, "electron_density_of_states_mass_mₑ": "over 50", "conduction_bottom_at": "near k = (0.24, 0.2, 0.99)", "distance_to_the_next_conduction_band_of_its_spin_eV": 0.0, "distance_to_the_conduction_bottom_of_the_other_spin_eV": 1.77, "hole_mass_mₑ": 21, "hole_masses_by_direction_mₑ": {"in the ab plane": 22, "along c": 20}, "hole_density_of_states_mass_mₑ": 15, "effective_density_of_valence_states_at_300_K_per_cm3": 1.5e+21, "valence_top_at": "near k = (0.24, 0.29, 1)", "distance_to_the_next_valence_band_of_its_spin_eV": 0.04, "distance_to_the_valence_top_of_the_other_spin_eV": 0.38}, "structure": {"cell": {"a": 5.156, "c": 10.719}, "sites": [["Li", "2a", 0, 0, 0], ["Li", "2c", 0, 0.5, 0.25], ["Gd", "2b", 0, 0, 0.5], ["Tm", "2d", 0, 0.5, 0.75], ["F", "8g", 0.1565, 0.2813, 0.9164], ["F", "8g", 0.1704, 0.7812, 0.3277]], "relaxed_in": "r²SCAN", "starting_structure": "a calculated one from the Alexandria database"}, "ground_state": {"method": "r²SCAN", "program": "our DFT code", "energy_above_hull_meV_per_atom": 3, "magnetic_order_without_the_4f_moments_of_Tm": "ferromagnetic", "kind_of_order_is_decided_in_this_method": false}, "notes_on_the_results": {"notes": ["Electrons, whose edge lies at a point near k = (0.24, 0.2, 0.99): 3300 mₑ in the ab plane and 12000 along c, with a harmonic mean of 4300. Their density-of-states mass, that of one band with both spins which would hold as many carriers as all their valleys do, is 81 mₑ. At the edge's own wavevector, the next band of its spin lies 0.01 eV higher. Among the states within 0.1 eV of the edge, that vertical distance falls to zero. The other spin's edge lies about 1.77 eV higher.", "HSE06 puts the conduction bottom at Γ, so the electrons' masses may differ from these.", "HSE06 puts the valence top near k = (0.24, 0.2, 0.99), so the holes' masses may differ from these.", "The conduction bottom is probably gadolinium's empty 4f level, as it chiefly was in 161 of the 162 similar crystals with such heavy electrons whose edges we analysed. The electrons' masses then depend strongly on where that level falls, and in one repeat a second code's was nearly three times as heavy.", "The remaining notes are on the crystal's structure and ground state.", "The magnetic order is undecided, since the lowest states are too close to rank with confidence."], "on_the_method": {"known_error": "We have no test on magnets or on bands as narrow as its electrons' and holes', whose masses depend strongly on the functional, and whose real carriers often hop as small polarons."}}, "run_times": {"this_property": ["Our DFT code, r²SCAN single point with band energies, 4 runs (12 atoms, 256 k-points, spin-polarised): from 7 s (bands at 67 k-points) to 22 s (bands at 320 k-points) on 16 vCPUs (AMD EPYC), summing to 61 s.", "Our DFT code, r²SCAN single point with band energies (12 atoms, 256 k-points, bands at 2 k-points, spin-polarised): 43 s on 4 vCPUs (Intel Xeon).", "BoltzTraP2, band interpolation and Boltzmann transport (12 atoms, 18 bands, 146 irreducible k-points): 8 s on 4 vCPUs (AMD EPYC).", "Together these used 20 vCPU-minutes."]}}